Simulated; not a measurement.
{"formula": "HfCo2Ga5", "space_group": "I4/mmm", "property": "magnetic moments under pressure", "method": {"name": "r²SCAN, from cells of slightly less and more volume with the shape and atoms relaxed, at 0 K", "program": "dft", "known_error": "In our tests of r²SCAN on three strongly magnetic metals, the net moment's fall with pressure was within 12% of the measured one in two of them, but three times too small in YFe₂, and in 29 crystals whose d ln m/d ln V was 1 or more, another meta-GGA found no magnetic order in half, and typically differed by a factor of two in the rest."}, "notes": ["The values leave out spin–orbit coupling.", "The remaining notes are on the crystal's structure and ground state.", "r²SCAN puts the magnetic metals Cr, Fe and Co too low in energy beside many of their compounds, so one that has been made can seem unstable, most of all where that element is among its competing phases."], "caution": "The crystal's structure or ground state is in some doubt; see the notes after the results.", "values": {"log_moment_slope_with_log_volume": 5.0, "hydrostatic_bulk_modulus_GPa": 131}, "structure": {"cell": {"a": 3.931, "c": 14.72}, "sites": [["Hf", "2a", 0, 0, 0], ["Co", "4e", 0, 0, 0.2378], ["Ga", "2b", 0, 0, 0.5], ["Ga", "8g", 0, 0.5, 0.1483]], "relaxed_in": "r²SCAN", "starting_structure": "a calculated one from the Alexandria database"}, "ground_state": {"method": "r²SCAN", "program": "dft", "energy_above_hull_meV_per_atom": 38, "magnetic_order": "ferromagnetic"}, "notes_on_the_results": {"notes": ["With 2% less and more volume (steps of 0.02 in ln V), and the shape and atoms relaxed, in the same magnetic order, the pressure changes by +2.77 and −2.47 GPa, which is a bulk modulus of 131 GPa. Each 1% of volume changes a by 0.35% and c by 0.30%.", "The integral of the spin density's size, which is 0.15 μB per atom, changes by −8.57% when squeezed and by +11.43% when stretched, so d ln m/d ln V is 5.00. The net moment changes by −0.060 and +0.086 μB per formula unit.", "The remaining notes are on the crystal's structure and ground state.", "DFT often gives a metal weak moments that the real one lacks, so this one's may not be real."]}, "run_times": {"this_property": ["r²SCAN relaxation in a fixed cell, 7 runs (8 atoms, 800 k-points, spin-polarised): from 9 s to 43 s (both of those: 1 step) on 16 vCPUs, summing to 2.7 min."]}}